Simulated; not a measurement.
{"material": "amorphous Ti₅₆Ta₃₇Lu₇ oxide", "nominal_atomic_percent": {"Lu": 2.22, "O": 68.25, "Ta": 11.75, "Ti": 17.78}, "how_its_cells_were_made": "The learned potential PET-MAD-S 1.6 cooled 6 melts of about 101 atoms (starting temperature 3500 to 4200 K) at 78 to 93 K/ps, with its pressure corrected to DFT's, to 45% of their starting temperature, and then to 300 K in a few ps. VASP, in r²SCAN+rVV10 without spin, then relaxed each glass's atoms and volume at 0 K. Springs kept the hot anions from pairing. So fast a quench leaves more disorder than a real glass has, and the composition may really crystallise or unmix.", "cell": "Number 3 of 6. One cell's values scatter about the glass's.", "atoms_in_the_cell": {"Lu": 2, "O": 69, "Ta": 12, "Ti": 18}, "structure": {"method": "A learned potential's quench, last relaxed in r²SCAN+rVV10 by our DFT code.", "cubic_cell_side_angstrom": 10.603, "positions_angstrom": {"Lu": [[8.97, 3.0, 4.64], [1.22, 0.99, 7.99]], "O": [[10.04, 1.36, 3.43], [10.26, 8.71, 7.43], [0.75, 5.32, 8.79], [7.72, 1.9, 3.1], [10.41, 3.78, 3.14], [4.36, 4.19, 9.84], [3.71, 7.88, 6.21], [0.55, 2.91, 8.48], [0.97, 6.39, 6.65], [0.1, 3.82, 5.93], [5.37, 0.89, 2.7], [0.05, 2.33, 0.75], [8.26, 3.1, 7.08], [5.09, 5.44, 1.38], [2.33, 6.35, 3.87], [7.14, 9.72, 2.69], [7.28, 4.35, 2.4], [4.25, 2.52, 5.07], [4.75, 5.37, 4.0], [8.49, 5.83, 6.59], [10.24, 6.1, 4.06], [7.65, 1.12, 0.81], [5.65, 7.57, 2.4], [0.33, 0.32, 6.12], [2.08, 0.02, 9.77], [2.83, 1.73, 1.57], [10.19, 0.29, 9.38], [6.67, 3.59, 0.12], [9.64, 9.52, 3.47], [4.26, 9.84, 0.54], [2.94, 0.14, 6.62], [6.54, 4.86, 8.62], [8.68, 8.33, 5.42], [4.03, 1.58, 8.85], [1.5, 8.96, 4.57], [0.08, 5.23, 1.0], [5.54, 2.92, 7.26], [7.54, 6.66, 4.0], [6.84, 3.6, 4.95], [5.2, 1.79, 0.32], [7.15, 6.31, 0.22], [4.5, 7.03, 9.88], [9.01, 3.98, 9.59], [7.63, 9.05, 9.92], [4.73, 3.2, 2.41], [1.93, 1.63, 4.08], [3.51, 8.38, 2.79], [2.14, 3.61, 10.5], [5.62, 9.05, 4.8], [2.03, 8.54, 0.65], [10.37, 8.14, 10.14], [2.46, 2.63, 7.02], [1.97, 7.92, 8.71], [3.61, 10.53, 3.93], [8.31, 0.89, 5.5], [7.04, 1.49, 8.97], [9.0, 6.55, 8.94], [5.6, 0.45, 6.61], [1.12, 10.44, 1.95], [3.07, 4.98, 6.28], [6.52, 8.21, 7.12], [5.84, 5.82, 6.3], [8.56, 7.26, 1.81], [8.32, 10.55, 7.72], [4.37, 9.39, 8.43], [2.68, 5.81, 1.45], [2.11, 3.83, 2.66], [9.39, 10.11, 0.93], [0.42, 7.58, 2.39]], "Ta": [[7.25, 1.46, 6.96], [6.5, 2.56, 1.78], [3.42, 8.53, 9.77], [0.18, 3.92, 10.21], [4.0, 6.48, 2.69], [0.81, 2.23, 2.51], [8.3, 0.18, 9.86], [5.26, 9.52, 3.1], [5.26, 4.25, 5.49], [9.27, 7.64, 3.58], [1.32, 4.26, 7.15], [0.58, 9.79, 0.2]], "Ti": [[5.59, 2.85, 9.37], [7.28, 6.94, 5.92], [0.27, 7.24, 8.34], [3.82, 1.78, 3.39], [9.38, 9.84, 6.28], [3.31, 4.02, 1.12], [1.97, 0.03, 5.08], [3.65, 0.86, 0.09], [8.24, 4.74, 8.1], [8.57, 0.23, 2.57], [6.99, 6.09, 2.18], [5.06, 9.1, 6.72], [5.59, 5.57, 10.11], [8.56, 7.51, 10.42], [2.51, 6.66, 5.72], [4.05, 1.7, 6.97], [0.82, 5.42, 2.71], [1.66, 8.8, 2.72]]}}, "density": {"method": "The volume that VASP's r²SCAN+rVV10 gave after the learned potential's quench.", "known_error": "It was 4% from the measured density (root mean square) in 45 oxide glasses and dense films.", "g_per_cm3": 6.25}, "thermal_conductivity": {"method": "Calculated by the harmonic theory of Allen and Feldman, in r²SCAN+rVV10 without spin, by our plane-wave PAW DFT code. That relaxed the cell's atoms again at its volume, to 0.003 eV/Å, and found its force constants by perturbation theory, at 500 eV and Γ. They were interpolated to 4×4×4 wavevectors, with the long-ranged forces of the Born charges. A mode's diffusivity sums its couplings to the others by the heat flux, and we gave that sum's delta function a Gaussian's standard deviation of 1.2 meV, which is four spacings of the lower half of the modes. The modes have Bose–Einstein statistics, and the structure is frozen at every temperature. Anharmonicity, the long free paths of sound waves, any electrons' heat and a film's interfaces are left out.", "known_error": "It usually reads low, and it failed its check on films. For about 55 bulk oxide glasses at room temperature, it gave a median 0.8 of the measured value, and 0.65 to 1.1 for eight in ten. About a quarter of those were measured as diffusivities, which we multiplied by our own heat capacities. For 19 oxide and nitride films the median was 0.8 too, but that range was 0.5 to 1.6, and it predicted the changes between one laboratory's films no better than assuming none. In–Zn and In–Ga–Zn oxides read 0.45 to 0.75, and no oxide of Hf or Zr could be checked. Other temperatures are nearly unchecked, and the cold values can be much lower still, as Si₃N₄'s was at 100 K.", "cautions": ["Some of these results are doubtful; see the notes after them."], "at_300_k_w_per_m_k": 0.961, "along_x_y_and_z_at_300_k_w_per_m_k": [0.95, 0.938, 0.995], "by_temperature_w_per_m_k": {"100 K": 0.454, "150 K": 0.644, "200 K": 0.784, "250 K": 0.887, "300 K": 0.961, "400 K": 1.06, "500 K": 1.11, "600 K": 1.14}, "notes_on_the_results": {"cautions": ["In this cell, some interpolated modes away from Γ are imaginary, and are left out.", "In this cell, halving or doubling the Gaussian changes the value at 100 K by 12%."]}}, "dielectric_response": {"method": "Perturbation theory in r²SCAN+rVV10 by our DFT code, on a shifted 2×2×2 mesh, with the ions' part from the harmonic modes at Γ. One soft mode can dominate that part in a cell.", "known_error": "These weren't themselves checked against measurements. In 356 oxide cells both constants were a median 2% above those of a method in VASP, whose static constant erred by about 25% against measured oxides. That one was 1.6 to 1.8 times too high for five of nine films with much La or Zr, and only 0.4 to 0.6 of the four highest measured constants, those of Nb₂O₅, SrTa₂O₆, LaLuO₃ and a bismuth borate.", "electronic_dielectric_constant": 5.22, "static_dielectric_constant": 25.1, "mean_born_charges_e": {"Lu": 4.23, "O": -2.58, "Ta": 6.2, "Ti": 5.29}}, "run_times": ["r²SCAN+rVV10 relaxation, perturbation theory with a field and Allen–Feldman sums in our DFT code (101 atoms): 499 s on 16 vCPUs (AMD EPYC)."]}